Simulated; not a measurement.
{"formula": "Cu2MgSiSe2S2", "space_group": "Fmm2", "property": "orbital make-up of the electronic states", "method": {"name": "r²SCAN, with Löwdin's projections of the states", "program": "our DFT code", "known_error": "In our tests on 61 crystals, our DFT code and VASP agreed within 0.05 eV on a centre and 1 point on a share nine times in ten, but another choice of orbitals often changes a share by 10 to 60% of itself, and typically moves a centre by 0.1 eV, or by 0.3 for an early metal's d and 0.7 for a metal's p."}, "notes": ["Our DFT code projects the states on free atoms' orbitals, made orthogonal by Löwdin's method, and our own script averages over energy, so counts and shares are approximate.", "A shell's centre is the mean energy of the middle 80% of its filled states, over all its element's atoms, and its marks are the means around their 10% and 90% points. Its count includes its share of the bonds, so a formally empty shell has one too.", "Energies are from the valence-band top, and states are counted down to −12 eV, or −17 for Si 3p, Se 4p and S 3p. A shell may have gaps between its marks, so its centre is a mean and needn't be a level. Weight in a distant band can pull a mark far out, and the centre too.", "The shares of the highest filled and the lowest empty state are means over any states that are degenerate with them. Those within 0.3 eV can differ, since a flatter band nearby can outweigh that state.", "These states are calculated without spin–orbit coupling, which would split Se 4p.", "The remaining notes are on the crystal's structure and ground state.", "r²SCAN puts Cu's and Ag's filled d levels too high, so such a compound's gap is typically 0.6 to 1.1 eV too narrow, and can close."], "caution": "Some of these results are doubtful; see the notes after them.", "values": {"filled_shells": {"Cu 3d": {"electrons_per_atom": 9.8, "centre_eV": -1.7, "lower_mark_eV": -3.6, "upper_mark_eV": -0.6}, "Si 3p": {"electrons_per_atom": 2.2, "centre_eV": null, "lower_mark_eV": null, "upper_mark_eV": -2.7}, "Se 4p": {"electrons_per_atom": 4.9, "centre_eV": -3.58, "lower_mark_eV": -6.0, "upper_mark_eV": -0.8}, "S 3p": {"electrons_per_atom": 4.9, "centre_eV": -4.24, "lower_mark_eV": -6.5, "upper_mark_eV": -1.3}}, "shares_within_0.3_eV_of_the_valence_band_top_percent": {"Cu 3d": 50, "Se 4p": 31, "S 3p": 14, "Si 3p": 1, "the rest": 3}, "shares_within_0.3_eV_of_the_conduction_band_bottom_percent": {"Se 4p": 8, "S 3p": 6, "Cu 3d": 3, "Si 3p": 3, "the rest": 80}, "shares_of_the_highest_filled_state_percent": {"Cu 3d": 46, "Se 4p": 41, "S 3p": 10, "Si 3p": 1, "the rest": 2}, "shares_of_the_lowest_empty_state_percent": {"Se 4p": 6, "S 3p": 3, "Cu 3d": 3, "Si 3p": 1, "the rest": 87}}, "structure": {"cell": {"a": 7.812, "b": 7.831, "c": 10.549}, "sites": [["Cu", "8b", 0.25, 0.25, 0], ["Mg", "4a", 0, 0, 0.2232], ["Si", "4a", 0, 0, 0.7327], ["Se", "8c", 0, 0.2318, 0.8638], ["S", "8d", 0.2214, 0, 0.61]], "relaxed_in": "r²SCAN", "starting_structure": "a calculated one from the Open Quantum Materials Database"}, "ground_state": {"method": "r²SCAN", "program": "our DFT code", "energy_above_hull_meV_per_atom": 25, "magnetic_order": "none"}, "notes_on_the_results": {"notes": ["Part of Si 3p lies far down, among the s bands, which pull its lower mark down to −14.0 eV, and can pull its centre too, which comes out at −7.37 eV, so neither is given as a value.", "The rest of the states lies in shells that aren't named, such as most elements' outer s, or in no orbital, as between the atoms. At the conduction-band bottom it is so large that the named shells are a poor description. Most metals' empty p shells aren't projected on, so their neighbours' counts and shares take in part of that weight."]}, "run_times": {"this_property": ["Our DFT code, r²SCAN single point with density of states (8 atoms, 5×5×5 k-mesh, 12×12×12 k-mesh for the density of states): 27 s on 16 vCPUs (AMD EPYC)."]}}